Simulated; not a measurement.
{"formula": "SrNb3O7N", "space_group": "Cm", "property": "effective masses", "method": {"name": "r²SCAN without spin–orbit coupling or phonons, as the bare bands' conductivity masses, averaged over each edge's carriers at 300 K", "program": "The DFT code and BoltzTraP2 26.3.1", "known_error": "We have no test on bands as narrow as its holes', whose masses depend strongly on the functional, and whose real carriers often hop as small polarons, while in our tests the electrons' masses of 12 semiconductors were 8% off HSE06's."}, "notes": ["A carrier's mass is the harmonic mean over directions.", "The distance to the next band is the least at one k-point, among the states within 0.1 eV of the edge.", "A density-of-states mass gives the effective density of states at 300 K, and can lie under the conductivity mass where a band isn't parabolic.", "Values are capped at 50 mₑ. A heavier mass is only rough, and the interpolation's noise can make it far too light.", "Coordinates of k are in the reciprocal axes of the conventional cell.", "The remaining notes are on the crystal's structure and ground state.", "The gap in r²SCAN is typically 20 to 30% too narrow, by our tests."], "values": {"electron_mass_mₑ": 2.0, "electron_masses_by_direction_mₑ": {"along b": 0.66, "at 30° from the normal to the ab plane": "over 50", "at 7° from [10−1]": "over 50"}, "electron_density_of_states_mass_mₑ": 5.0, "effective_density_of_conduction_states_at_300_K_per_cm3": 2.8e+20, "conduction_bottom_at": "Γ", "distance_to_the_next_conduction_band_eV": 0.31, "hole_mass_mₑ": 11, "hole_masses_by_direction_mₑ": {"along b": 4.0, "along c": "over 50", "along a": "over 50"}, "hole_density_of_states_mass_mₑ": 10, "effective_density_of_valence_states_at_300_K_per_cm3": 7.9e+20, "valence_top_at": "zone-boundary point k = (0.5, 0.5, −0.5)", "distance_to_the_next_valence_band_eV": 0.75}, "structure": {"cell": {"a": 20.502, "b": 3.795, "c": 8.864, "beta": 90.62}, "sites": [["Sr", "2a", 0, 0, 0], ["Sr", "2a", 0.0377, 0, 0.4945], ["Nb", "2a", 0.2525, 0, 0.9746], ["Nb", "2a", 0.3844, 0, 0.2905], ["Nb", "2a", 0.3932, 0, 0.6851], ["Nb", "2a", 0.6422, 0, 0.8094], ["Nb", "2a", 0.6436, 0, 0.1831], ["Nb", "2a", 0.7778, 0, 0.4981], ["O", "2a", 0.1708, 0, 0.16], ["O", "2a", 0.3107, 0, 0.4957], ["O", "2a", 0.3162, 0, 0.1519], ["O", "2a", 0.317, 0, 0.8349], ["O", "2a", 0.4443, 0, 0.5023], ["O", "2a", 0.4545, 0, 0.1692], ["O", "2a", 0.4561, 0, 0.8273], ["O", "2a", 0.5789, 0, 0.6641], ["O", "2a", 0.5818, 0, 0.3284], ["O", "2a", 0.7223, 0, 0.6509], ["O", "2a", 0.7247, 0, 0.3379], ["O", "2a", 0.7321, 0, 0.0078], ["O", "2a", 0.8698, 0, 0.6581], ["O", "2a", 0.8715, 0, 0.3429], ["N", "2a", 0.174, 0, 0.8381], ["N", "2a", 0.5917, 0, 0.9992]], "relaxed_in": "r²SCAN", "starting_structure": "a calculated one from the Alexandria database"}, "ground_state": {"method": "r²SCAN", "program": "dft", "energy_above_hull_meV_per_atom": 104, "magnetic_order": "none"}, "notes_on_the_results": {"notes": ["Electrons, whose edge lies at Γ: 0.66 mₑ along b, 65 at 30° from the normal to the ab plane and 300 at 7° from [10−1], with a harmonic mean of 1.95. Their density-of-states mass, with all bands and valleys, is 5.03 mₑ. At the edge's own wavevector, the next band lies 0.32 eV higher. Among the states within 0.1 eV of the edge, that vertical distance falls to about 0.31 eV.", "Holes, whose edge lies at the zone-boundary point k = (0.5, 0.5, −0.5): 3.99 mₑ along b, 120 along c and 170 along a, with a harmonic mean of 11.3. Their density-of-states mass, with all bands and valleys, is 10.0 mₑ. At the edge's own wavevector, the next band lies 0.84 eV lower. Among the states within 0.1 eV of the edge, that vertical distance falls to about 0.75 eV."]}, "run_times": {"this_property": ["r²SCAN single point with band energies, 5 runs (24 atoms, 36 k-points): from 18 s (bands at 46 k-points) to 46 s (bands at 320 k-points) on 16 vCPUs (AMD EPYC), summing to 2.7 min.", "r²SCAN single point with band energies (24 atoms, 36 k-points, bands at 1 k-point): 20 s on 4 vCPUs (AMD EPYC).", "BoltzTraP2, band interpolation and Boltzmann transport (24 atoms, 3 bands, 496 irreducible k-points): 4 s on 4 vCPUs (AMD EPYC).", "Together these used 45 vCPU-minutes."]}}